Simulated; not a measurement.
{"formula": "V2AuN", "space_group": "R-3m", "property": "magnetic moments under pressure", "method": {"name": "r²SCAN, from cells of slightly less and more volume with the shape and atoms relaxed, at 0 K", "program": "dft", "known_error": "In our tests of r²SCAN on three strongly magnetic metals, the net moment's fall with pressure was within 12% of the measured one in two of them, but three times too small in YFe₂, and in 29 crystals whose d ln m/d ln V was 1 or more, another meta-GGA found no magnetic order in half, and typically differed by a factor of two in the rest."}, "notes": ["The values leave out spin–orbit coupling.", "The remaining notes are on the crystal's structure and ground state.", "r²SCAN can give a metal moments that are too large, or that the real one lacks, and can choose the wrong order."], "structure": {"cell": {"a": 2.951, "c": 19.642}, "sites": [["V", "6c", 0, 0, 0.2192], ["Au", "3a", 0, 0, 0], ["N", "3b", 0, 0, 0.5]], "relaxed_in": "r²SCAN", "starting_structure": "a calculated one from the Alexandria database"}, "values": {"log_moment_slope_with_log_volume": 3.76, "hydrostatic_bulk_modulus_GPa": 194}, "ground_state": {"method": "r²SCAN", "program": "dft", "energy_above_hull_meV_per_atom": 72, "magnetic_order": "antiferromagnetic"}, "notes_on_the_results": {"notes": ["With 2% less and more volume (steps of 0.02 in ln V), and the shape and atoms relaxed, in the same magnetic order, the pressure changes by +4.07 and −3.69 GPa, which is a bulk modulus of 194 GPa. Each 1% of volume changes a by 0.32% and c by 0.36%.", "The integral of the spin density's size, which is 0.53 μB per atom, changes by −7.85% when squeezed and by +7.17% when stretched, so d ln m/d ln V is 3.76."]}, "run_times": {"this_property": ["r²SCAN relaxation in a fixed cell, 5 runs (8 atoms, 1,323 k-points, spin-polarised): from 6 s (1 step) to 23 s (2 steps) on 16 vCPUs, summing to 70 s."]}}